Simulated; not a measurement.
{"formula": "AgCu3V4O12", "space_group": "Im-3", "property": "plasma frequency and Fermi velocity", "method": {"name": "r²SCAN", "program": "The DFT code and BoltzTraP2 26.3.1", "known_error": "In our tests on 28 metals, its plasma frequencies missed the measured ones by 13% in the median and were mostly too high, most of all in the magnets Fe and FeSn, at 1.7 and 2.6 times the measured."}, "notes": ["BoltzTraP2 interpolated the bands from 159 irreducible k-points. The sums over the Fermi surface are at 300 K, without spin–orbit coupling. The plasma frequency is Drude's, unscreened. All electrons are taken to have one mean free path λ, which isn't calculated. Correlations that make electrons heavier are left out.", "These are the figures of the magnetic order that is given, and can change much with that order.", "The remaining notes are on the crystal's structure and ground state.", "The measured crystal that matches it was made under high pressure, and may be only metastable at normal pressure.", "r²SCAN binds monovalent Cu in oxides too weakly against divalent Cu and the metal, by about 0.1 eV for each Cu atom in our test against measurement. So it makes Cu₂O unstable against CuO and Cu, though the real one is stable.", "Without a U, r²SCAN can turn an insulating oxide or halide with moments into a metal.", "r²SCAN can give a metal moments that are too large, or that the real one lacks, and can choose the wrong order."], "structure": {"cell": {"a": 7.252}, "sites": [["Ag", "2a", 0, 0, 0], ["Cu", "6b", 0, 0.5, 0.5], ["V", "8c", 0.25, 0.25, 0.25], ["O", "24g", 0, 0.1875, 0.3053]], "relaxed_in": "r²SCAN", "starting_structure": "a measured one from the Crystallography Open Database"}, "values": {"plasma_frequency_eV": 2.15, "rms_fermi_velocity_1e5_m_per_s": 2.6, "resistivity_times_mean_free_path_1e-16_ohm_m2": 29.8, "spin_polarisation_of_current_percent": 100}, "ground_state": {"method": "r²SCAN", "program": "dft", "energy_above_hull_meV_per_atom": 63, "magnetic_order": "ferrimagnetic"}, "notes_on_the_results": {"notes": ["The mean plasma frequency is 0.00 eV for the spin of the positive moments and 2.15 eV for the spin of the negative moments, which add in squares. In these sums the two spins have 0.00 and 0.25 states per eV and atom. With one relaxation time, the current's spin polarisation is 100%, in favour of the spin of the negative moments."]}, "run_times": {"this_property": ["r²SCAN single point with band energies, 5 runs (20 atoms, 8×8×8 k-mesh, spin-polarised): from 15 s (bands at 35 k-points) to 37 s (bands at 320 k-points) on 16 vCPUs (AMD EPYC), summing to 2.2 min.", "BoltzTraP2, band interpolation and Boltzmann transport, 3 runs (20 atoms): from 6 s (10 bands, 35 irreducible k-points) to 6 s (10 bands, 159 irreducible k-points) on 4 vCPUs (AMD EPYC), summing to 18 s.", "Together these used 36 vCPU-minutes."]}}